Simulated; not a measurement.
{"formula": "InAlP2", "space_group": "P-4m2", "property": "effective masses", "method": {"name": "r²SCAN without spin–orbit coupling or phonons, as the bare bands' conductivity masses, averaged over each edge's carriers at 300 K", "program": "The DFT code and BoltzTraP2 26.3.1", "known_error": "In our tests against HSE06 with spin–orbit coupling, r²SCAN's mean masses were 8% off for the electrons of 12 semiconductors and 13% off for the holes of nine, which were mostly too light."}, "notes": ["A carrier's mass is the harmonic mean over directions.", "The distance to the next band is the least at one k-point, among the states within 0.1 eV of the edge.", "Spin–orbit coupling on its heavy atoms can change the masses markedly.", "Spin–orbit coupling splits a degenerate valence top, and can make the holes' density-of-states mass lighter.", "The remaining notes are on the crystal's structure and ground state.", "The gap in r²SCAN is typically 20 to 30% too narrow, by our tests."], "caution": "The crystal's structure or ground state is in some doubt; see the notes after the results.", "values": {"electron_mass_mₑ": 0.43, "electron_masses_by_direction_mₑ": {"in the ab plane": 0.53, "along c": 0.32}, "electron_density_of_states_mass_mₑ": 0.78, "effective_density_of_conduction_states_at_300_K_per_cm3": 1.7e+19, "conduction_bottom_at": "M", "distance_to_the_next_conduction_band_eV": 0.0, "hole_mass_mₑ": 0.47, "hole_masses_by_direction_mₑ": {"in the ab plane": 0.44, "along c": 0.56}, "hole_density_of_states_mass_mₑ": 1.1, "effective_density_of_valence_states_at_300_K_per_cm3": 2.8e+19, "valence_top_at": "Γ", "distance_to_the_next_valence_band_eV": 0.0}, "structure": {"cell": {"a": 4.016, "c": 5.693}, "sites": [["In", "1a", 0, 0, 0], ["Al", "1c", 0.5, 0.5, 0.5], ["P", "2g", 0, 0.5, 0.2725]], "relaxed_in": "r²SCAN", "starting_structure": "a calculated one, made by putting other elements into a structure from the Materials Project or the Crystallography Open Database and relaxing it with the learned potential PET-OMat"}, "ground_state": {"method": "r²SCAN", "program": "dft", "energy_above_hull_meV_per_atom": 14, "magnetic_order": "none"}, "notes_on_the_results": {"notes": ["Two bands meet at the conduction bottom.", "Two bands meet at the valence top.", "The remaining notes are on the crystal's structure and ground state.", "Another structure of this formula, one from Alexandria in space group I-42d, lies 14 meV per atom below the crystal."]}, "run_times": {"this_property": ["r²SCAN single point with band energies, 6 runs (4 atoms, 96 k-points): from 4 s (bands at 63 k-points) to 34 s (bands at 320 k-points) on 4 vCPUs (Intel Xeon), summing to 83 s.", "BoltzTraP2, band interpolation and Boltzmann transport (4 atoms, 6 bands, 755 irreducible k-points): 34 s on 4 vCPUs (AMD EPYC).", "Together these used 7.8 vCPU-minutes."]}}